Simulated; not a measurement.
{"formula": "Rb3LiCe2O6", "space_group": "C2/m", "property": "effective masses", "method": {"name": "r²SCAN without spin–orbit coupling or phonons, as the bare bands' conductivity masses, averaged over each edge's carriers at 300 K", "program": "The DFT code and BoltzTraP2 26.3.1"}, "notes": ["A carrier's mass is the harmonic mean over directions.", "The distance to the next band is the least at one k-point, among the states within 0.1 eV of the edge.", "A density-of-states mass gives the effective density of states at 300 K, and can lie under the conductivity mass where a band isn't parabolic.", "Values are capped at 50 mₑ. A heavier mass is only rough, and the interpolation's noise can make it far too light.", "Coordinates of k are in the reciprocal axes of the conventional cell.", "The remaining notes are on the crystal's structure and ground state.", "The gap in r²SCAN is typically 20 to 30% too narrow, by our tests."], "caution": "Some of these results are doubtful; see the notes after them.", "structure": {"cell": {"a": 6.075, "b": 10.652, "c": 6.748, "beta": 106.84}, "sites": [["Rb", "2a", 0, 0, 0], ["Rb", "4g", 0, 0.3441, 0], ["Li", "2d", 0, 0.5, 0.5], ["Ce", "4h", 0, 0.1664, 0.5], ["O", "4i", 0.2032, 0, 0.6736], ["O", "8j", 0.243, 0.3172, 0.684]], "relaxed_in": "r²SCAN", "starting_structure": "a calculated one from the Alexandria database"}, "values": {"electron_mass_mₑ": 22, "electron_masses_by_direction_mₑ": {"along a": 16, "along b": 16, "normal to the ab plane": "over 50"}, "electron_density_of_states_mass_mₑ": 14, "effective_density_of_conduction_states_at_300_K_per_cm3": 1.3e+21, "conduction_bottom_at": "zone-boundary point k = (0, 0, 0.5)", "distance_to_the_next_conduction_band_eV": 0.03, "hole_mass_mₑ": 4.3, "hole_masses_by_direction_mₑ": {"at 8° from the normal to the bc plane": 3.2, "along b": 4.2, "at 8° from c": 7.0}, "hole_density_of_states_mass_mₑ": 12, "effective_density_of_valence_states_at_300_K_per_cm3": 9.9e+20, "valence_top_at": "near k = (0.4, 1, −0.24)", "distance_to_the_next_valence_band_eV": 0.0}, "ground_state": {"method": "r²SCAN", "program": "dft", "energy_above_hull_meV_per_atom": 49, "magnetic_order": "none"}, "notes_on_the_results": {"notes": ["Electrons, whose edge lies at the zone-boundary point k = (0, 0, 0.5): 15.9 mₑ along a, 15.9 along b and 120 normal to the ab plane, with a harmonic mean of 22.4. Their density-of-states mass, with all bands and valleys, is 13.7 mₑ. At the edge's own wavevector, the next band lies 0.20 eV higher. Among the states within 0.1 eV of the edge, that vertical distance falls to about 0.03 eV.", "HSE06 puts the valence top at zone-boundary point k = (0.5, 0.5, 0), so the holes' masses may differ from these.", "The conduction band may be cerium's 4f, which r²SCAN misplaces."], "on_the_method": {"known_error": "We have no test on bands as narrow as its electrons' and holes', whose masses depend strongly on the functional, and whose real carriers often hop as small polarons."}}, "run_times": {"this_property": ["r²SCAN single point with band energies, 5 runs (12 atoms, 45 k-points): from 9 s (bands at 88 k-points) to 14 s (bands at 320 k-points) on 16 vCPUs, summing to 54 s.", "r²SCAN single point with band energies (12 atoms, 45 k-points, bands at 1 k-point): 8 s on 4 vCPUs (Intel Xeon).", "BoltzTraP2, band interpolation and Boltzmann transport (12 atoms, 16 bands, 605 irreducible k-points): 17 s on 4 vCPUs (Intel Xeon).", "Together these used 16 vCPU-minutes."]}}